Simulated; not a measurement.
{"formula": "Mg3Cr4(PO4)6", "space_group": "P-1", "property": "orbital make-up of the electronic states", "method": {"name": "r²SCAN+U (U = 1 eV on Cr), with Löwdin's projections of the states", "program": "our DFT code", "known_error": "In our tests on eleven compounds of Cr to Ni, VASP's U, which acts on other orbitals than our DFT code's, gave the d states 1 to 9 points more of the valence edge, in one made the lowest empty state another band's, and moved the d states' centre up by up to 0.4 eV and the anion's p down by up to 0.6 in the five where those were compared, while another choice of orbitals often changes a share by 10 to 60% of itself."}, "notes": ["Our DFT code projects the states on free atoms' orbitals, made orthogonal by Löwdin's method, and our own script averages over energy, so counts and shares are approximate.", "A shell's centre is the mean energy of the middle 80% of its filled states, over all its element's atoms, and its marks are the means around their 10% and 90% points. Its count includes its share of the bonds, so a formally empty shell has one too.", "What a shell has below the lowest energy that is counted, as in the 2s bands of N, O and F, is left out, so its count can be short.", "Energies are from the valence-band top, and states are counted down to −12 eV. A shell may have gaps between its marks, so its centre is a mean and needn't be a level. Weight in a distant band can pull a mark far out, and the centre too.", "The U lowers the filled states of the shell that it acts on and raises the empty ones, so these figures depend on its size.", "The shares of the highest filled and the lowest empty state are means over any states that are degenerate with them. Those within 0.3 eV can differ, since a flatter band nearby can outweigh that state.", "The rest of the states lies in shells that aren't named, such as most elements' outer s, or in no orbital, as between the atoms. Most metals' empty p shells aren't projected on, so their neighbours' counts and shares take in part of that weight.", "The remaining notes are on the crystal's structure and ground state.", "In our tests on oxides, the gap in r²SCAN with a U missed measured ones by 0.5 eV on average, and was about as often too wide as too narrow.", "r²SCAN+U can choose the wrong magnetic order, or give one to a crystal that really has none."], "values": {"filled_shells": {"Cr 3d": {"electrons_per_atom": 4.0, "centre_eV": -2.52, "lower_mark_eV": -6.3, "upper_mark_eV": -0.4}, "P 3p": {"electrons_per_atom": 1.0, "centre_eV": -6.01, "lower_mark_eV": -7.4, "upper_mark_eV": -2.9}, "O 2p": {"electrons_per_atom": 5.1, "centre_eV": -3.8, "lower_mark_eV": -7.3, "upper_mark_eV": -1.2}}, "shares_within_0.3_eV_of_the_valence_band_top_percent": {"O 2p": 59, "Cr 3d": 38, "P 3p": 1, "the rest": 3}, "shares_within_0.3_eV_of_the_conduction_band_bottom_percent": {"Cr 3d": 72, "O 2p": 15, "P 3p": 2, "the rest": 11}, "shares_of_the_highest_filled_state_percent": {"O 2p": 54, "Cr 3d": 42, "P 3p": 1, "the rest": 3}, "shares_of_the_lowest_empty_state_percent": {"Cr 3d": 73, "O 2p": 13, "P 3p": 2, "the rest": 12}}, "structure": {"cell": {"a": 6.281, "b": 7.864, "c": 9.25, "alpha": 105.18, "beta": 108.15, "gamma": 101.58}, "sites": [["Mg", "1a", 0, 0, 0], ["Mg", "2i", 0.2839, 0.8098, 0.2904], ["Cr", "2i", 0.0508, 0.716, 0.5232], ["Cr", "2i", 0.3821, 0.4593, 0.1101], ["P", "2i", 0.0939, 0.5963, 0.8338], ["P", "2i", 0.2252, 0.1471, 0.7668], ["P", "2i", 0.3914, 0.234, 0.3669], ["O", "2i", 0.0119, 0.1876, 0.6577], ["O", "2i", 0.0708, 0.5484, 0.6543], ["O", "2i", 0.1159, 0.7914, 0.9171], ["O", "2i", 0.1205, 0.536, 0.1599], ["O", "2i", 0.2082, 0.9465, 0.7027], ["O", "2i", 0.2231, 0.1994, 0.9408], ["O", "2i", 0.2458, 0.2863, 0.4648], ["O", "2i", 0.2677, 0.0383, 0.2371], ["O", "2i", 0.3154, 0.5426, 0.9186], ["O", "2i", 0.3728, 0.7633, 0.5066], ["O", "2i", 0.4493, 0.3714, 0.2856], ["O", "2i", 0.4568, 0.2657, 0.7694]], "relaxed_in": "r²SCAN+U (U = 1 eV on Cr)", "starting_structure": "a calculated one from the Open Quantum Materials Database"}, "ground_state": {"method": "r²SCAN+U", "program": "our DFT code", "energy_above_hull_meV_per_atom": 0, "magnetic_order": "antiferromagnetic"}, "run_times": {"this_property": ["Our DFT code, r²SCAN+U single point with density of states (74 atoms, 36 k-points, 270-point k-mesh for the density of states, spin-polarised): 11 min on 16 vCPUs (AMD EPYC)."]}}